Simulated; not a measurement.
{"formula": "BaPd2Al", "space_group": "P6_3/mmc", "property": "Bader charges", "method": {"name": "r²SCAN, with Bader's analysis of the density", "program": "our DFT code", "known_error": "In our tests on over 100 crystals, our DFT code's and VASP's mean charges of an element differed by 0.01 e in the median, and by about 0.3 e at most, in perchlorates, where our DFT code's match a calculation with all the electrons."}, "notes": ["A Bader charge is not an oxidation state: in a salt it's usually smaller, and in an alloy it also counts how the atoms share the space.", "Our own script averages the atoms' charges, and gives any maximum of the density on a bond between two like atoms of a non-metal or metalloid to those atoms.", "Electrons between the atoms, as in an electride, count as an atom's unless the density has a maximum there."], "values": {"mean_charges_e": {"Ba": 1.25, "Pd": -1.32, "Al": 1.4}, "mean_basin_volumes_Å3": {"Ba": 28.8, "Pd": 27.0, "Al": 12.6}}, "structure": {"cell": {"a": 4.398, "c": 11.388}, "sites": [["Ba", "2c", "1/3", "2/3", 0.25], ["Pd", "4f", "1/3", "2/3", 0.5458], ["Al", "2a", 0, 0, 0]], "relaxed_in": "r²SCAN", "starting_structure": "a calculated one from the Alexandria database"}, "ground_state": {"method": "r²SCAN", "program": "our DFT code", "energy_above_hull_meV_per_atom": 26, "magnetic_order": "none"}, "notes_on_the_results": {"notes": ["The remaining notes are on the crystal's structure and ground state.", "The crystal lies 26 meV per atom above another structure of this formula, one from OQMD in space group Pmmn."]}, "run_times": {"this_property": ["Our DFT code, r²SCAN single point with Bader charges (8 atoms, 605 k-points): 41 s on 4 vCPUs (Intel Xeon)."]}}